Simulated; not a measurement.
{"formula": "FeRuRh4", "space_group": "Pmmm", "property": "altermagnetism and spin splitting", "method": {"name": "r²SCAN", "program": "dft", "known_error": "Its classing of a given order agreed with a second analysis for all 137 antiferromagnets in our tests, so it is as sure as the calculated order and structure."}, "notes": ["The remaining notes are on the crystal's structure and ground state.", "r²SCAN puts the magnetic metals Cr, Fe and Co too low in energy beside many of their compounds, so one that has been made can seem unstable, most of all where that element is among its competing phases.", "A non-collinear magnetic order, of which none was calculated, may be lower.", "r²SCAN can give a metal moments that are too large, or that the real one lacks, and can choose the wrong order."], "structure": {"cell": {"a": 2.686, "b": 3.745, "c": 8.059}, "sites": [["Fe", "1a", 0, 0, 0], ["Ru", "1h", 0.5, 0.5, 0.5], ["Rh", "2q", 0, 0, 0.3351], ["Rh", "2t", 0.5, 0.5, 0.1625]], "relaxed_in": "r²SCAN", "starting_structure": "a calculated one from the Alexandria database"}, "values": {"is_altermagnet": false, "largest_spin_moment_within_a_sphere_μB": 3.22}, "ground_state": {"method": "r²SCAN", "program": "dft", "energy_above_hull_meV_per_atom": 78, "magnetic_order": "antiferromagnetic"}, "notes_on_the_results": {"notes": ["In the calculated order, spins are opposed in half of the Fe–Fe pairs at 2.69 Å and in none at 3.75 Å. The real crystal's pattern can be another.", "It isn't an altermagnet, since a translation takes one spin's atoms to the other's, which makes the two spins' bands the same at every k-point. None of the orders that were searched is one."]}}